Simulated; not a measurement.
{"step": "NiCp(NO)* + O* → Ni(cyclo[CCHCHCHCH])(NO)* + OH*", "abbreviations": {"Cp": "cyclopentadienyl, C5H5"}, "face": "Ni(111)", "about": "Part of a network of reactions for the thermal atomic layer deposition of Ni on itself. The slab was cut from the crystal at rev-vdW-DF2's lattice (a = 3.497 Å), and is 6.1 Å thick, with its lowest 50% of atoms held. It's a magnet in rev-vdW-DF2, with up to 0.7 μB on an atom, and the learned potentials that proposed its structures take no spin. In rev-vdW-DF2's tests of this slab with Cl, CO and an adatom, a finer k-mesh than the energies' moved an energy of adsorption by up to 0.01 eV (0.8%), a wider cell (where the site was the same) by 0.007 eV (0.4%), and more held layers by 0.01 eV (0.6%), where the percentages are of those energies' mean size. r²SCAN+rVV10 makes the clean slab a stronger magnet than rev-vdW-DF2 does (0.81 μB an atom against 0.65), and can stand apart on it: counted from CH₄ and H₂, it puts a C atom 0.48 eV higher, against at most 0.13 on the pure metals without spin.", "method": "Plane-wave PAW DFT in our DFT code. rev-vdW-DF2 made the structures and vibrations, from starts that learned potentials proposed, and r²SCAN+rVV10, optB88-vdW and RPBE are single points on those structures. optB88-vdW is close kin to rev-vdW-DF2, so their agreement shows little, and RPBE has no dispersion, so it binds large fragments too weakly. A star marks what is adsorbed. Each fragment is alone in its cell on a clean face, where a film that grows is crowded and rough. Energies are electronic, with no zero-point energy unless they say so. The slab is Ni64, with its lowest 32 atoms held, in a cell of 0.85 nm² by 25 Å, with a dipole correction. Its k-mesh is 2×2 shifted for structures and 3×3 shifted for energies, which are extrapolated from a Gaussian smearing of 0.2 eV. Each energy had a search for lower electronic states. rev-vdW-DF2's also tested for a magnet, and the other methods have spin only where it found one. Wavenumbers are with the slab held still, so by the reduced mass the stretch of a bond to one of its atoms is too low, by up to about half where that atom is much the lighter. Reactants and products are each at their lowest found, and apart, from runs that aren't among those timed here. For a metal complex that any cycle doses, a whole silane, H2, O2, O3 and N2O, that is only among the forms in which it lands from the gas. Atoms count as bonded within 1.22 times the sum of their covalent radii plus 0.1 Å, and hollows of different stacking aren't told apart.", "search": "The learned potential PET-MAD began 18 scans and 40 guesses with the bonds half made, and refined the lowest, which it also tried at 24 other places. Another learned potential climbed from 32 copies of the lowest tops. DFT tried 3 of the lowest paths, and a lower one may exist. Moves between sites and conformers are taken to be faster than the step. One calculator jumped between all these structures, which is the likely cause of any warning on its trajectory's energy.", "known_errors": ["Against 15 barriers of small molecules on Ru, Rh, Ir and NiAl, derived from measurements (three are those of functionals that match molecular beams, one of them RPBE), the mean absolute error was 0.41 eV (46% of the mean size) in rev-vdW-DF2, 0.50 (55%) in r²SCAN+rVV10, 0.35 (39%) in optB88-vdW and 0.16 (18%) in RPBE. On average rev-vdW-DF2 put the 7 from the gas 0.56 eV (77%) too low, the 5 splittings on the surface 0.29 eV (31%) too low and the 3 recombinations 0.28 eV (22%) too high. In rev-vdW-DF2, 29 differences between them of over 0.2 eV (0.87 on average) were 58% off, and 86% had the right sign. So rev-vdW-DF2 missed our pass mark (0.2 eV and 25%, with differences under 50% off and 85% right in sign). RPBE met it. Trends between faces are barely tested. No measured case had a halogen, a precursor or a large ligand, or was on Mo or a silicide.", "In all 26 whole reactions that were checked against tabulated enthalpies (of metal halides, carbonyls and RuO₄), all four methods put the way from the gaseous precursor to the film too far uphill, by a mean 1.6 to 1.9 eV a molecule (47% to 57% of the mean size). Their spread doesn't show this error, and how it's shared among the steps is unknown.", "A random 162 steps were searched again on PET-MAD alone, about three times as hard and from another seed. In rev-vdW-DF2 its top was over 0.1 eV lower (about 14% of a typical barrier) in 24, and that much higher in 11. Only 10 of the lower ones were converged saddles that lead to the products, and those were at most 0.5 eV lower.", "As a test of the program alone, VASP made r²SCAN+rVV10 single points on the same structures for 1099 steps of smaller fragments without spin. Its barriers differed from our DFT code's by a mean 0.004 eV (0.6% of their mean size), and by at most 0.03."], "outcome": "The top is a saddle that was converged on DFT's forces, with a negative curvature along its mode. DFT relaxations from its two sides gave the structures before and after it. Those could stop at 0.05 eV/Å, so either may be a shelf and no true minimum.", "top_above_the_reactants_eV": {"rev-vdW-DF2": 1.19, "r²SCAN+rVV10": 1.05, "optB88-vdW": 1.26, "RPBE": 1.44, "range": "0.39 eV, 32% of their mean size (0.21 eV without RPBE)"}, "reaction_energy_eV": {"rev-vdW-DF2": -0.36, "r²SCAN+rVV10": -0.43, "optB88-vdW": -0.22, "RPBE": 0.39, "range": "0.82 eV, 234% of their mean size (0.21 eV without RPBE)", "signs": "differ, but only by RPBE's"}, "rates": {"about": "By transition-state theory, at kT/h over the highest in free energy of the top and the two sides, with no tunnelling, diffusion or count of equivalent paths. Where two fragments meet, a constant is per site, and is to be multiplied by both coverages. The adsorbate's atoms vibrate harmonically on a rigid slab, with imaginary modes and those under 50 cm⁻¹ raised to that, which understates the entropy of what is loosely bound.", "°C": [200, 300, 400], "forward": {"rev-vdW-DF2_zero_point_change_to_the_top_eV": -0.18, "rev-vdW-DF2_prefactor_over_the_top_at_300_°C_per_s": "1.7e+12", "log10_rate_constant_per_s": {"rev-vdW-DF2": [1.5, 3.4, 4.8], "r²SCAN+rVV10": [3.0, 4.6, 5.8], "optB88-vdW": [0.7, 2.8, 4.2], "RPBE": [-1.3, 1.1, 2.8], "range": [4.3, 3.5, 3.0], "range_without_RPBE": [2.3, 1.8, 1.6]}}, "backward": {"rev-vdW-DF2_zero_point_change_to_the_top_eV": -0.09, "rev-vdW-DF2_prefactor_over_the_top_at_300_°C_per_s": "1.1e+13", "log10_rate_constant_per_s": {"rev-vdW-DF2": [-2.5, 0.2, 2.1], "r²SCAN+rVV10": [-1.8, 0.8, 2.7], "optB88-vdW": [-1.7, 0.9, 2.7], "RPBE": [2.7, 4.5, 5.8], "range": [5.2, 4.3, 3.7], "range_without_RPBE": [0.8, 0.7, 0.6]}}}, "in_rev-vdW-DF2": {"apart": {"NiCp(NO)*": "Ni to 3 Ni; N to 2 Ni; O to 1 Ni", "O*": "O to 3 Ni", "Ni(cyclo[CCHCHCHCH])(NO)*": "Ni to 3 Ni; C to 1 Ni (×5); N to 3 Ni", "OH*": "O to 3 Ni"}, "along_the_path": {"before": {"eV_against_the_top_on_the_structures_mesh": -1.21, "parting_C2–H3_Å": 1.09, "forming_H3–O14_Å": 2.35, "bonded": "Ni to 3 Ni; N to 3 Ni; O to 1 Ni; O to 3 Ni"}, "top": {"eV_against_the_top_on_the_structures_mesh": 0.0, "parting_C2–H3_Å": 1.52, "forming_H3–O14_Å": 1.15, "bonded": "Ni to 3 Ni; C to 1 Ni; N to 2 Ni; O to 1 Ni; O to 3 Ni"}, "after": {"eV_against_the_top_on_the_structures_mesh": -0.35, "parting_C2–H3_Å": 3.07, "forming_H3–O14_Å": 0.97, "bonded": "Ni to 2 Ni; C to 1 Ni; N to 3 Ni; O to 1 Ni; O to 3 Ni"}}, "at_the_top": {"bonds_to_the_slab_Å": {"Ni1–Ni(s)": [2.39, 2.43, 2.66], "C2–Ni(s)": [2.04], "N12–Ni(s)": [1.86, 1.91], "O13–Ni(s)": [1.99], "O14–Ni(s)": [1.92, 1.94, 2.0]}, "own_bonds_Å": {"Ni1–C2": 2.12, "Ni1–C4": 2.11, "C2–C4": 1.46, "Ni1–C6": 2.12, "C4–C6": 1.42, "Ni1–C8": 2.12, "C6–C8": 1.43, "Ni1–C10": 2.11, "C2–C10": 1.46, "C8–C10": 1.42, "Ni1–N12": 1.81, "N12–O13": 1.29, "H3–O14": 1.15}, "bader_charge_e": -1.31, "bader_charges_e": {"Ni1": 0.55, "C2": -0.34, "C4": -0.1, "C6": -0.1, "C8": -0.1, "C10": -0.12, "N12": -0.32, "O13": -0.5, "O14": -1.02}, "work_function_eV": {"clean": 5.33, "with_it": 4.5}, "d_band_centre_of_the_bonded_atoms_when_clean_eV": -1.46, "moment_of_the_cell_μB": {"clean": 41.45, "with_it": 40.3}, "largest_move_of_a_slab_atom_Å": 0.19, "wavenumbers_cm-1": "1124i 66 95 128 151 157 176 184 290 294 297 305 333 378 416 441 447 555 606 607 791 800 809 811 863 887 972 999 1030 1032 1084 1127 1146 1164 1253 1309 1377 1381 3088 3104 3130 3142", "structure_Å": "Ni1 0.00 0.00 2.03; C2 1.78 1.14 2.22; H3 3.08 1.83 1.85; C4 1.88 -0.10 2.98; H5 2.62 -0.89 2.79; C6 0.86 -0.16 3.96; H7 0.67 -0.98 4.65; C8 0.09 1.05 3.87; H9 -0.76 1.32 4.50; C10 0.65 1.84 2.83; H11 0.30 2.83 2.54; N12 -0.80 -1.51 1.45; O13 -0.81 -2.71 1.94; O14 3.99 2.29 1.32; Ni(s) -0.84 1.02 0.00; Ni(s) 0.42 -1.22 0.02; Ni(s) 1.66 0.96 0.19; Ni(s) -2.04 -1.15 0.12; Ni(s) -0.83 -3.38 0.06; Ni(s) 4.16 0.89 0.01; Ni(s) 2.85 3.12 -0.01; Ni(s) 5.38 3.07 0.10"}}, "doubts": ["Some of these results are doubtful; see the notes after them."], "notes_on_the_results": {"doubts": ["Ni(cyclo[CCHCHCHCH])(NO)* has a ligand that touches its Ni only by another atom than the usual N, which is 2.48 Å away.", "Ni(cyclo[CCHCHCHCH])(NO)* has a ring that lies on the slab, and holds its Ni by only one carbon, so it's well on the way to splitting."]}, "run_times": ["a search for a fragment's poses with the learned potential PET-MAD (77 atoms): 832 s on 16 vCPUs (AMD EPYC).", "a search for a step's saddles with the learned potential PET-MAD (78 atoms): 1,316 s on 16 vCPUs (AMD EPYC).", "rev-vdW-DF2 search for a saddle and its ends in our DFT code, with the learned potential PET-MAD choosing the steps (78 atoms): 2,040 s on 16 vCPUs (Intel Xeon).", "rev-vdW-DF2 relaxation of a slab in our DFT code (64 atoms): 78 s on 16 vCPUs (AMD EPYC).", "rev-vdW-DF2 single point on a slab in our DFT code, with a search for lower electronic states, 3 runs (64 to 78 atoms): 123 to 237 s each on 16 vCPUs (AMD EPYC).", "r²SCAN+rVV10 single point on a slab in our DFT code, with a search for lower electronic states, 2 runs (64 to 78 atoms): 454 to 859 s each on 16 vCPUs (AMD EPYC).", "optB88-vdW single point on a slab in our DFT code, with a search for lower electronic states, 2 runs (64 to 78 atoms): 293 to 463 s each on 16 vCPUs (Intel Xeon).", "RPBE single point on a slab in our DFT code, with a search for lower electronic states, 2 runs (64 to 78 atoms): 156 to 187 s each on 16 vCPUs (AMD EPYC, Intel Xeon).", "searches for saddles and their ends with a learned potential, and not DFT (78 atoms): 21 s on one shared H100.", "rev-vdW-DF2 force constants of an adsorbate by finite differences in our DFT code, 3 runs (78 atoms): 508 to 2,377 s each on 16 vCPUs (AMD EPYC, Intel Xeon)."]}